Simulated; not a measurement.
{"formula": "FeRh4AgGa2", "space_group": "P4/mmm", "property": "electric field gradients and quadrupole couplings", "method": {"name": "r²SCAN", "program": "dft", "known_error": "In our tests on 74 crystals, none a known magnet or with a U, 83 quadrupole couplings lay typically 10% from the measured ones, but small ones can be far off, and in four salts with nearly degenerate d orbitals Fe's Mössbauer splittings were mostly 1.6 to 3 times too large."}, "notes": ["The gradients are for atoms at rest. Vzz is the tensor's principal value of largest size. A coupling is the size of eQVzz/h, for the isotope's tabulated quadrupole moment Q (Stone, IAEA, INDC(NDS)-0833, 2021). A site's number counts its element's sites in the structure's order.", "The gradients are those of the magnetic state, whose order, uneven filling of the orbitals or slight distortion can give a site a gradient or an asymmetry that the structure's symmetry forbids. Where it makes a site's atoms differ, the largest is given. An NQR line leaves out the hyperfine field of that order, which would split it.", "The remaining notes are on the crystal's structure and ground state.", "r²SCAN puts the magnetic metals Cr, Fe and Co too low in energy beside many of their compounds, so one that has been made can seem unstable, most of all where that element is among its competing phases.", "r²SCAN can give a metal moments that are too large, or that the real one lacks, and can choose the wrong order."], "caution": "Some of these results are doubtful; see the notes after them.", "values": {"sites": {"Fe": {"Vzz_1e21_V_per_m2": -1.04, "asymmetry": 0.0}, "Rh": {"Vzz_1e21_V_per_m2": -3.14, "asymmetry": 0.31}, "Ag": {"Vzz_1e21_V_per_m2": -0.05, "asymmetry": 0.0}, "Ga1": {"Vzz_1e21_V_per_m2": 0.06, "asymmetry": 0.0, "Vzz_axis": "along c", "isotope": "69Ga", "quadrupole_coupling_size_MHz": 0.238, "highest_NQR_line_MHz": 0.119}, "Ga2": {"Vzz_1e21_V_per_m2": 0.03}}}, "structure": {"cell": {"a": 4.248, "c": 6.194}, "sites": [["Fe", "1a", 0, 0, 0], ["Rh", "4i", 0, 0.5, 0.2355], ["Ag", "1d", 0.5, 0.5, 0.5], ["Ga", "1b", 0, 0, 0.5], ["Ga", "1c", 0.5, 0.5, 0]], "relaxed_in": "r²SCAN", "starting_structure": "a calculated one from the Open Quantum Materials Database"}, "ground_state": {"method": "r²SCAN", "program": "dft", "energy_above_hull_meV_per_atom": 65, "magnetic_order": "ferromagnetic"}, "notes_on_the_results": {"notes": ["At Ga1, a coarser mesh of k-points changes the gradient by 24%.", "At Ga2, a coarser mesh of k-points changes the gradient by 43%.", "By Löwdin's projections, Ga1's p orbital along the axis of Vzz holds 0.79 electrons, and the two across it 0.79 each on average; Ga2's p orbital along the axis of Vzz holds 0.81 electrons, and the two across it 0.81 each on average. These counts move charge from anions to cations, so they compare only between sites with like neighbours, and to about 0.03 electron. In our tests an imbalance of under 0.2 electron followed the gradient poorly.", "At Fe, Rh and Ag, a coarser mesh of k-points may change the gradient by up to a quarter, or by 0.04 × 10²¹ V/m² where it is small.", "At Ga2 the asymmetry comes out as 0.00, with Vzz along c, and 69Ga's coupling and highest NQR line as 0.114 and 0.057 MHz. Only Vzz is given as a value, and it shows only that the gradient is near zero, since in a metal so small a one may be mostly the k-mesh's noise."]}, "run_times": {"this_property": ["r²SCAN single point with electric field gradients, 2 runs (8 atoms, spin-polarised): 32 s (1,694 k-points) and 74 s (3,528 k-points) on 16 vCPUs (AMD EPYC).", "r²SCAN single point (8 atoms, 768 k-points, spin-polarised): 71 s on 4 vCPUs (AMD EPYC).", "Together these used 33 vCPU-minutes."]}}